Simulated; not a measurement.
{"formula": "BaMn2P2", "space_group": "I4/mmm", "property": "sound speeds, the Debye temperature, and rough estimates of the thermal conductivity", "method": {"name": "Christoffel's equation for sound, starting from the crystal as relaxed in r²SCAN", "program": "VASP 6.6.1", "run_in": "r²SCAN", "by_quantity": ["Debye temperature, longitudinal speed of sound, transverse speed of sound: r²SCAN, from the elastic constants"], "in_general": "The elastic constants, from strained cells in the ground state's own method, give the speeds and the Debye temperature. Cahill's model gives the conductivity of a glass, and Slack's formula a rough one for the crystal, with no scattering calculated and the anharmonicity guessed from Poisson's ratio. In our test on 51 measured crystals, with r²SCAN's elastic constants, Slack's was typically off by a factor of 2.6, either way. The ground state's own program gives the stresses. Our own scripts fit the elastic constants to them, and apply the published formulas."}, "values": {"longitudinal_sound_speed_of_a_polycrystal_in_km/s": 4.65, "shear_sound_speed_of_a_polycrystal_in_km/s": 2.75, "Debye_mean_of_the_sound_speeds_in_km/s": 3.02, "highest_sound_speed_in_any_direction_in_km/s": 5.16, "lowest_sound_speed_in_any_direction_in_km/s": 2.43, "acoustic_impedance_of_a_polycrystal_in_MRayl": 22.4, "Debye_temperature_from_the_elastic_constants_in_K": 324, "least_lattice_thermal_conductivity_at_300_K_by_Cahill's_model_in_W/(m_K)": 0.68, "lattice_thermal_conductivity_at_300_K_by_Slack's_formula_in_W/(m_K)": 10.7}, "structure": {"cell": {"a": 4.038, "c": 13.079}, "sites": [["Ba", "2a", 0, 0, 0], ["Mn", "4d", 0, 0.5, 0.25], ["P", "4e", 0, 0, 0.3545]], "relaxed_in": "r²SCAN", "starting_structure": "a measured one from the Crystallography Open Database"}, "notes_on_the_results": {"notes": ["Sound, from the elastic constants by VASP's r²SCAN: in a polycrystal 4.65 km/s lengthwise and 2.75 in shear, from a bulk modulus of 55.7 GPa, a shear modulus of 36.4 GPa and a density of 4.81 g/cm³. Its acoustic impedance is 22.4 MRayl.", "The three waves' speeds in km/s are 5.16, 2.92 and 2.43 along a; 4.38, 2.43 and 2.43 along c. Over all directions they range from 2.43 to 5.16.", "Debye temperature: 324 K, from a mean speed of 3.02 km/s, which is over the single crystal's directions and weights the slowest waves most.", "Cahill's model gives 0.68 W/(m K) at 300 K for the conductivity that its lattice would have as a glass, which is roughly the least that it could have.", "Slack's formula gives 11 W/(m K) at 300 K, for 5 atoms in the primitive cell and a Grüneisen parameter of 1.42, which is only guessed from Poisson's ratio, 0.23. No scattering of phonons was calculated."]}, "run_times": {"this_calculation": ["The learned potential PET-OMat, finite-difference Hessian to precondition DFT's relaxation, 5 runs (5 atoms): 10 to 11 s each on 4 vCPUs (AMD EPYC), summing to 54 s.", "VASP, r²SCAN relaxation in a fixed cell for the elastic constants, 5 runs (5 atoms, 17×17×17 k-mesh, spin-polarised): from 29 min (2 steps) to 78 min (4 steps) on 32 vCPUs, summing to 4.0 h.", "Together these used 129 vCPU-hours."]}}